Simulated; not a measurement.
{"formula": "MgMnSe2", "space_group": "R-3m", "property": "electric field gradients and quadrupole couplings", "method": {"name": "r²SCAN", "program": "dft", "known_error": "In our tests on 74 crystals, none a known magnet or with a U, 83 quadrupole couplings lay typically 10% from the measured ones, but small ones can be far off, and in four salts with nearly degenerate d orbitals Fe's Mössbauer splittings were mostly 1.6 to 3 times too large."}, "notes": ["The gradients are for atoms at rest. Vzz is the tensor's principal value of largest size. A coupling is the size of eQVzz/h, for the isotope's tabulated quadrupole moment Q (Stone, IAEA, INDC(NDS)-0833, 2021).", "The gradients are those of the magnetic state, whose order, uneven filling of the orbitals or slight distortion can give a site a gradient or an asymmetry that the structure's symmetry forbids. Where it makes a site's atoms differ, the largest is given. An NQR line leaves out the hyperfine field of that order, which would split it.", "The remaining notes are on the crystal's structure and ground state.", "r²SCAN can choose the wrong magnetic order, or give one to a crystal that really has none."], "caution": "The crystal's structure or ground state is in some doubt; see the notes after the results.", "values": {"sites": {"Mg": {"Vzz_1e21_V_per_m2": 0.011, "asymmetry": 0.32, "isotope": "25Mg", "quadrupole_coupling_size_MHz": 0.054, "highest_NQR_line_MHz": 0.016}, "Mn": {"Vzz_1e21_V_per_m2": 0.04, "asymmetry": 0.27, "Vzz_axis": "at 45° to its shortest bond (to Se)", "isotope": "55Mn", "quadrupole_coupling_size_MHz": 0.317, "highest_NQR_line_MHz": 0.094}, "Se": {"Vzz_1e21_V_per_m2": -0.23, "asymmetry": 0.63}}}, "structure": {"cell": {"a": 3.865, "c": 18.921}, "sites": [["Mg", "3a", 0, 0, 0], ["Mn", "3b", 0, 0, 0.5], ["Se", "6c", 0, 0, 0.2495]], "relaxed_in": "r²SCAN", "starting_structure": "a calculated one from the Alexandria database"}, "ground_state": {"method": "r²SCAN", "program": "dft", "energy_above_hull_meV_per_atom": 37, "magnetic_order": "antiferromagnetic"}, "notes_on_the_results": {"notes": ["By Löwdin's projections, Mn's d orbitals hold 5.34 electrons, and dxy + dx²−y² − (dxz + dyz)/2 − dz² is 0.00, with z along the axis of Vzz. These counts move charge from anions to cations, so they compare only between sites with like neighbours, and to about 0.03 electron. A positive imbalance makes Vzz more positive, but uneven p orbitals, which aren't counted, often outweigh it.", "The remaining notes are on the crystal's structure and ground state.", "Another structure of this formula, one built by analogy with a form of MgZnSe₂, in space group Pna2_1, lies 31 meV per atom below the crystal.", "A non-collinear magnetic order, of which none was calculated, is likely to be lower.", "Without a U, the gap in r²SCAN of a compound with moments on an open d shell can be several times too narrow."]}, "run_times": {"this_property": ["r²SCAN single point with electric field gradients (16 atoms, 128 k-points, spin-polarised): 16 s on 16 vCPUs (AMD EPYC).", "r²SCAN single point (16 atoms, 128 k-points, spin-polarised): 41 s on 16 vCPUs (Intel Xeon).", "Together these used 15 vCPU-minutes."]}}